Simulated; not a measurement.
{"formula": "YAg6Zn6", "space_group": "Immm", "property": "optical response and colour of a metal", "method": {"name": "r²SCAN", "program": "dft", "known_error": "In our tests on 21 metals, its reflectance near 633 nm missed the measured one by 4 percentage points in the median, but by 19 to 28 in copper, TiN and AuAl₂, and in an earlier test by 38 in VN."}, "notes": ["The spectrum is that of independent particles, without local fields or spin–orbit coupling. The free electrons' damping isn't calculated, but taken as 0.1 eV. The transitions between bands are smeared by 0.1 eV, and their lifetimes, which would smooth peaks and dips, are left out.", "A reflectance is a flat surface's at normal incidence, and the colour is that of its mirror reflection in daylight. They and ε are means over polarisations. The film is free-standing and has that mean ε, and the sunlight is AM1.5G. The sphere is far smaller than the wavelength, and a value for a range is a mean over photon energy.", "r²SCAN puts the filled d bands of Ag too high, so any transitions from them begin too low, in a true metal by some tenths of an eV.", "The lowest plasmon is taken as the first energy at which ε₁ rises through zero with an ε₂ under 2, or under 5 if that zero is sharp. The strongest peak of energy loss can lie far higher. Over 8 eV ε₁ often grazes zero, so the plasmon can be many eV wide, and another zero could have counted. Its energy hasn't been tested against measurement."], "values": {"unscreened_plasma_energy_of_free_electrons_eV": 5.08, "least_unscreened_plasma_energy_over_polarisations_eV": 4.84, "polarisation_of_plasmon_and_onset": "along a", "lowest_plasmon_eV": 8.58, "interband_onset_eV": null, "reflectance_percent": {"450 nm": 60, "550 nm": 74, "633 nm": 76, "650 nm": 76}, "permittivity_at_633_nm": {"ε1": -17, "ε2": 14}, "interband_ε2": {"0.5 eV": 134, "0.75 eV": 79, "1 eV": 60, "1.25 eV": 33, "1.5 eV": 20, "2 eV": 13, "3 eV": 7.6, "5 eV": 5.6}, "plasmonic_quality_−ε1/ε2_at_633_nm": 1.2, "colour_CIELAB": {"L*": 88, "a*": -2, "b*": 11, "C*": 11}, "sunlight_absorbed_by_an_opaque_piece_percent": 24, "daylight_through_a_10_nm_film_percent": 31, "width_of_hyperbolic_range_eV": 0.0, "absorption_of_a_small_sphere_in_water_um2_per_um3": {"400 to 700 nm": 22, "700 to 1350 nm": 2.6}, "mean_interband_ε2_from_800_to_2500_nm": 59}, "structure": {"cell": {"a": 5.103, "b": 9.136, "c": 9.234}, "sites": [["Y", "2a", 0, 0, 0], ["Ag", "4g", 0, 0.3486, 0], ["Ag", "4h", 0, 0.3023, 0.5], ["Ag", "4i", 0, 0, 0.3477], ["Zn", "4j", 0.5, 0, 0.2263], ["Zn", "8k", 0.25, 0.25, 0.25]], "relaxed_in": "r²SCAN", "starting_structure": "a calculated one from the Open Quantum Materials Database"}, "ground_state": {"method": "r²SCAN", "program": "dft", "energy_above_hull_meV_per_atom": 4, "magnetic_order": "none"}, "notes_on_the_results": {"notes": ["The free electrons' plasma energy is 5.08 eV (5.5 along a, 4.9 along b and 4.8 along c). The plasmon is given for light polarised along a, where the crystal conducts best. With the transitions between bands, the lowest plasmon lies at 8.58 eV, where that polarisation's ε₁ rises through zero and ε₂, with the free electrons' part, is 1.8.", "For light polarised along a, the ε₂ of the transitions between bands is already over 1 at 0.3 eV, the lowest energy that is looked at, so no onset is given. A clear window, in which it stays under 1 just above the plasmon, is looked for only where the plasmon lies under 5 eV.", "At 633 nm, depending on the polarisation, it reflects 76% along a, 77% along b and 74% along c, a contrast of 3 points.", "The absorption of a small sphere of it in water has no strong, clear peak between 0.5 and 5 eV, but rises to 96 μm² per μm³ by 5 eV. The sphere's plasmon needs ε₁ near −3.5 and a small ε₂."]}, "run_times": {"this_property": ["r²SCAN single point with independent-particle optics (13 atoms, 320 k-points, 80-point k-mesh for the optics, 172 bands, k·p interpolation between the k-points): 2.9 min on 4 vCPUs (Intel Xeon)."]}}